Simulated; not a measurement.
{"defect": "a vacancy of As", "place": "2.2 Å into the In₀.₅Al₀.₅As from interface 1, the (001) interface of In₀.₅Ga₀.₅As under In₀.₅Al₀.₅As", "stack": "In₀.₅Al₀.₅As on In₀.₅Ga₀.₅As(001)", "series": ["the As vacancy in a stack of In₀.₅Al₀.₅As on In₀.₅Ga₀.₅As(001), by its depth at interface 1, the (001) interface of In₀.₅Ga₀.₅As under In₀.₅Al₀.₅As"], "model": "The clean cell has 192 atoms and is 11.8 × 11.8 Å in the plane. It repeats 19 Å of In₀.₅Ga₀.₅As and 16 Å of In₀.₅Al₀.₅As, with no vacuum. The cell is a coherent (001) superlattice of 19 Å of In₀.₅Ga₀.₅As and 16 Å of In₀.₅Al₀.₅As, with InP's r²SCAN lattice constant in the plane (a = 5.907 Å). The In₀.₅Ga₀.₅As is stretched by 0.3%. The In₀.₅Al₀.₅As is stretched by 0.3%. An alloy is ordered, so that each site's four neighbours have their sublattice's mean composition, and its band edges differ somewhat from a random one's. It was built from the ideal lattices, and r²SCAN relaxed its atoms and its period.", "method": "Plane-wave PAW DFT in our DFT code, with waves that fade out about a cutoff of 510 eV and end at 561, the one k-point (¼, ¼, ¼) and 0.01 eV of Gaussian smearing. The meta-GGA r²SCAN and the screened hybrid HSE06 each relaxed all the atoms, at a fixed lattice. The learned potential PET-MAD, which knows no charge, relaxed 70 starts near this site and proposed 20 forms. Rough neutral single points, and then the relaxed states' orbitals, suggested which charges could be stable with the Fermi level between about -0.2 and 1.2 eV on HSE06's scale below. No charge past ±4 was tried, nor past ±2 in a cell that differs from the clean one only by an O atom or an added H. r²SCAN relaxed the likeliest forms, and some that were built by rule, with the charge +3, +2, +1, 0, −1, −2, −3 or −4. In each charge that it held, it also relaxed any new form among the lowest two that another learned potential found from those forms and 32 or more distortions. That search had two rounds, whose starts and forms are counted together, repeats included. The second had more and other distortions, and handed up to twice as many forms to r²SCAN. HSE06 relaxed the lowest of them and further starts, with the charge +3, +2, +1, 0, −1, −2 or −3. Each charge's lowest state was then solved again, in every functional, with a free spin and a search for lower electronic states. A charge counts only if it stays at the defect. Its periodic images are removed by this study's own solution of Komsa and Pasquarello's model, with a Gaussian charge and a fitted dipole between layers of calculated permittivity, lined up at the far atoms. As a check, HSE06 relaxed each state again in a cell of twice the area, without that search. A layer's band edges are calculated apart, in the same functional on a k-mesh, and lined up by the potential at its inner atoms. They are the bulk material's, and lack a thin layer's confinement, though a monolayer's are those of the lone sheet. A crystal's have r²SCAN's shift from spin–orbit coupling, which nothing else has, and a glass's lie in the tails of its bands. No energy has vibrations or temperature.", "known_errors": "Against 10 measured levels of dangling bonds at Si and SiC under SiO₂, HSE06 was 0.58 eV off on average (28% of the gap). That failed our check, as it did no better between like cases than predicting no change. On Si its +1/0 levels were on average 0.31 eV too low (28%), and its 0/−1 levels 0.13 eV too high (12%). On SiC those of a C adatom over a second-layer C, which may not be the measured centre, were 2.01 eV too high (62%). Against 46 measured levels of main-group defects in bulk crystals, placed in the middle of such stacks' channels, HSE06 gave a value for 43, and was 0.13 eV off on average (7% of the gap). That missed our marks, but beat predicting no change between like cases. Against 24 measured levels of transition metals placed likewise, HSE06 was 0.18 eV off on average (13% of the gap). That passed our check. Against 7 measured valence offsets of heterojunctions, HSE06 was 0.12 eV off on average (23% of their size). That missed our marks, but beat predicting no change between like cases. HSE06's isotropic hyperfine couplings were a median of 22% from 9 measured ones. That missed our marks, but beat predicting no change between like cases. This stack's HSE06 barrier for holes from In₀.₅Ga₀.₅As into In₀.₅Al₀.₅As, as a mean over its interfaces, is 0.00 eV (1%) over the median of 2 laboratories' measurements. A 4×4 k-mesh moved r²SCAN's formation energies of seven defects by up to 0.03 eV (about 1%) in a stack on Si that is 12 Å wide, and a Si vacancy's by 0.18 eV (about 5%) in one of 11 Å. The search for forms had one round unless the method says two, and it can miss a lower one, above all in a glass. After one round, a harder search put some charge over 0.1 eV lower in r²SCAN in 18 of 70 random defects, by 0.55 eV on average (19% of those formation energies) and up to 1.3. After two, a third round did so in 8 of 50 others, by 0.47 eV on average (23% of those formation energies) and up to 1.0. A state with fewer than two unpaired electrons had our DFT code's light search for lower electronic states, and its standard one lowered none of 180 such states. In 139 defects, VASP's r²SCAN levels on the same structures differed by 0.02 eV on average (0.8% of the first layer's HSE06 gap).", "notes": ["In HSE06's charge −3 a neighbouring In has moved into the vacant site and left its own, which makes another defect. So a level between such a charge and another joins two different defects.", "In HSE06 these atoms have left their sites in the clean stack, by up to 1.6 Å: in charge −2, In123. The energies and levels of such a charge include that rearrangement.", "A cell of twice the area moves HSE06's energy of charge −3 by +0.18 eV, so the values aren't converged to better than that.", "At a level outside the gap of In₀.₅Ga₀.₅As, one of the two charges would in time give its carrier to those bands. It stays at the defect here, since this thin cell's gap is wider or its own atoms hold it."], "conventions": "Edges, levels and orbitals count from each functional's own valence edge of In₀.₅Ga₀.₅As, where that layer comes nearest to the defect. A formation energy has the Fermi level there, and exchanges atoms with grey As. A solid element has its r²SCAN structure, with rVV10 for As, a dense k-mesh, and no spin unless it's Cr, Mn, Fe, Co or Ni. Atoms keep their numbers in the clean stack. The near atoms' places count from the defect's centre, with z across the layers. Each is at its periodic image nearest that, so a bond may cross the cell's edge. An IAO charge is an atom's charge in our DFT code's intrinsic atomic orbitals. A distortion includes any shift of whole layers against each other, which so small a cell can exaggerate.", "the_site_in_the_clean_stack_in_HSE06": {"atoms": [{"atom": "As117", "bonds_angstrom": ["Al 2.482", "Al 2.482", "In 2.623", "In 2.625"], "bond_angles_degrees": [104.8, 108.4, 109.7, 109.8, 109.8, 113.9], "iao_charge": -0.29}], "distances_between_its_neighbours_angstrom": [4.14, 4.16, 4.16, 4.18, 4.18, 4.18]}, "band_edges_eV": {"HSE06": {"In₀.₅Ga₀.₅As": {"valence": 0.0, "conduction": 0.51}, "In₀.₅Al₀.₅As": {"valence": -0.22, "conduction": 1.11}}, "HISS": {"In₀.₅Ga₀.₅As": {"valence": 0.0, "conduction": 0.83}, "In₀.₅Al₀.₅As": {"valence": -0.24, "conduction": 1.47}}, "TASK": {"In₀.₅Ga₀.₅As": {"valence": 0.0, "conduction": 0.82}, "In₀.₅Al₀.₅As": {"valence": -0.26, "conduction": 1.62}}, "r²SCAN": {"In₀.₅Ga₀.₅As": {"valence": 0.0, "conduction": 0.19}, "In₀.₅Al₀.₅As": {"valence": -0.22, "conduction": 0.85}}, "G₀W₀ from HSE06, in the bulk crystal, on HSE06's scale, with no like correction to the defect's levels": {"known_error": "G₀W₀'s edges aren't shown to be better than the hybrids'. It has no vertex terms or vibrations, its gap of Si is 1.41 eV, or 26% over the 1.12 measured at room temperature, and a start from r²SCAN made seven crystals' gaps 6 to 15% narrower.", "In₀.₅Ga₀.₅As": {"valence": -0.54, "conduction": 0.13}, "In₀.₅Al₀.₅As": {"valence": -0.81, "conduction": 0.78}}}, "lowest held charges as the Fermi level rises through the gap of In₀.₅Ga₀.₅As": {"HSE06": ["+1"], "HISS": ["+1"], "TASK": ["+1", "−1"], "r²SCAN": ["+1"]}, "charge_transition_levels": [{"charges": "+3/+2", "eV": {"HSE06": -0.03, "HISS": 0.13, "TASK": -0.29}, "against In₀.₅Ga₀.₅As": {"under the valence edge": ["HSE06", "TASK"], "in the gap": ["HISS"]}, "in_HSE06": {"both_charges_can_be_the_lowest": false, "mass_weighted_distortion_angstrom_root_u": 9.7, "from the edges of In₀.₅Ga₀.₅As, eV": {"over_valence": -0.03, "under_conduction": 0.55}, "from the edges of In₀.₅Al₀.₅As, eV": {"over_valence": 0.19, "under_conduction": 1.15}, "at the fixed atoms of charge +3": {"vertical_level_eV": 0.48, "relaxation_energy_eV": 0.52}, "eV in a cell of twice the area": -0.01}}, {"charges": "+3/+1", "eV": {"HSE06": -0.32, "HISS": -0.14, "TASK": -0.55, "r²SCAN": -0.54}, "against In₀.₅Ga₀.₅As": {"under the valence edge": ["HSE06", "HISS", "TASK", "r²SCAN"]}, "in_HSE06": {"both_charges_can_be_the_lowest": true, "mass_weighted_distortion_angstrom_root_u": 18.0, "note": "The two charges differ in their bonds, so the distortion and any relaxation energy include that rebonding, which may have a barrier.", "from the edges of In₀.₅Ga₀.₅As, eV": {"over_valence": -0.32, "under_conduction": 0.83}, "from the edges of In₀.₅Al₀.₅As, eV": {"over_valence": -0.1, "under_conduction": 1.43}, "eV in a cell of twice the area": -0.3}}, {"charges": "+2/+1", "eV": {"HSE06": -0.6, "HISS": -0.41, "TASK": -0.81}, "against In₀.₅Ga₀.₅As": {"under the valence edge": ["HSE06", "HISS", "TASK"]}, "in_HSE06": {"both_charges_can_be_the_lowest": false, "mass_weighted_distortion_angstrom_root_u": 8.4, "note": "The two charges differ in their bonds, so the distortion and any relaxation energy include that rebonding, which may have a barrier.", "from the edges of In₀.₅Ga₀.₅As, eV": {"over_valence": -0.6, "under_conduction": 1.11}, "from the edges of In₀.₅Al₀.₅As, eV": {"over_valence": -0.38, "under_conduction": 1.71}, "at the fixed atoms of charge +2": {"vertical_level_eV": 0.12, "relaxation_energy_eV": 0.71}, "eV in a cell of twice the area": -0.58}}, {"charges": "+1/0", "eV": {"HSE06": 0.83, "HISS": 1.07, "TASK": 0.79, "r²SCAN": 0.58}, "against In₀.₅Ga₀.₅As": {"over the conduction edge": ["HSE06", "HISS", "r²SCAN"], "in the gap": ["TASK"]}, "in_HSE06": {"both_charges_can_be_the_lowest": false, "from the edges of In₀.₅Ga₀.₅As, eV": {"over_valence": 0.83, "under_conduction": -0.32}, "from the edges of In₀.₅Al₀.₅As, eV": {"over_valence": 1.05, "under_conduction": 0.28}, "at the fixed atoms of charge +1": {"vertical_level_eV": 1.21, "relaxation_energy_eV": 0.38}, "at the fixed atoms of charge 0": {"vertical_level_eV": 0.44, "relaxation_energy_eV": 0.4}, "eV in a cell of twice the area": 0.93}}, {"charges": "+1/−1", "eV": {"HSE06": 0.74, "HISS": 1.04, "TASK": 0.67, "r²SCAN": 0.53}, "against In₀.₅Ga₀.₅As": {"over the conduction edge": ["HSE06", "HISS", "r²SCAN"], "in the gap": ["TASK"]}, "in_HSE06": {"both_charges_can_be_the_lowest": true, "mass_weighted_distortion_angstrom_root_u": 14.6, "note": "The two charges differ in their bonds, so the distortion and any relaxation energy include that rebonding, which may have a barrier.", "from the edges of In₀.₅Ga₀.₅As, eV": {"over_valence": 0.74, "under_conduction": -0.23}, "from the edges of In₀.₅Al₀.₅As, eV": {"over_valence": 0.97, "under_conduction": 0.37}, "eV in a cell of twice the area": 0.73}}, {"charges": "0/−1", "eV": {"HSE06": 0.66, "HISS": 1.0, "TASK": 0.55, "r²SCAN": 0.48}, "against In₀.₅Ga₀.₅As": {"over the conduction edge": ["HSE06", "HISS", "r²SCAN"], "in the gap": ["TASK"]}, "in_HSE06": {"both_charges_can_be_the_lowest": false, "mass_weighted_distortion_angstrom_root_u": 11.5, "note": "The two charges differ in their bonds, so the distortion and any relaxation energy include that rebonding, which may have a barrier.", "from the edges of In₀.₅Ga₀.₅As, eV": {"over_valence": 0.66, "under_conduction": -0.15}, "from the edges of In₀.₅Al₀.₅As, eV": {"over_valence": 0.88, "under_conduction": 0.45}, "at the fixed atoms of charge 0": {"vertical_level_eV": 1.14, "relaxation_energy_eV": 0.48}, "at the fixed atoms of charge −1": {"vertical_level_eV": 0.13, "relaxation_energy_eV": 0.53}, "eV in a cell of twice the area": 0.54}}, {"charges": "−1/−2", "eV": {"HSE06": 1.29, "HISS": 1.46, "TASK": 1.37, "r²SCAN": 1.01}, "against In₀.₅Ga₀.₅As": {"over the conduction edge": ["HSE06", "HISS", "TASK", "r²SCAN"]}, "in_HSE06": {"both_charges_can_be_the_lowest": false, "note": "The two charges differ in their bonds, so the distortion and any relaxation energy include that rebonding, which may have a barrier.", "from the edges of In₀.₅Ga₀.₅As, eV": {"over_valence": 1.29, "under_conduction": -0.77}, "from the edges of In₀.₅Al₀.₅As, eV": {"over_valence": 1.51, "under_conduction": -0.18}, "at the fixed atoms of charge −2": {"vertical_level_eV": 0.74, "relaxation_energy_eV": 0.55}, "eV in a cell of twice the area": 1.41}}, {"charges": "−1/−3", "eV": {"HSE06": 1.19, "HISS": 1.37, "TASK": 1.22, "r²SCAN": 0.94}, "against In₀.₅Ga₀.₅As": {"over the conduction edge": ["HSE06", "HISS", "TASK", "r²SCAN"]}, "in_HSE06": {"both_charges_can_be_the_lowest": true, "mass_weighted_distortion_angstrom_root_u": 18.7, "note": "The two charges differ in their bonds, so the distortion and any relaxation energy include that rebonding, which may have a barrier.", "from the edges of In₀.₅Ga₀.₅As, eV": {"over_valence": 1.19, "under_conduction": -0.68}, "from the edges of In₀.₅Al₀.₅As, eV": {"over_valence": 1.41, "under_conduction": -0.08}, "eV in a cell of twice the area": 1.28}}, {"charges": "−2/−3", "eV": {"HSE06": 1.09, "HISS": 1.27, "TASK": 1.07, "r²SCAN": 0.87}, "against In₀.₅Ga₀.₅As": {"over the conduction edge": ["HSE06", "HISS", "TASK", "r²SCAN"]}, "in_HSE06": {"both_charges_can_be_the_lowest": false, "from the edges of In₀.₅Ga₀.₅As, eV": {"over_valence": 1.09, "under_conduction": -0.58}, "from the edges of In₀.₅Al₀.₅As, eV": {"over_valence": 1.31, "under_conduction": 0.02}, "at the fixed atoms of charge −3": {"vertical_level_eV": 0.84, "relaxation_energy_eV": 0.25}, "eV in a cell of twice the area": 1.15}}], "U = E(q+1) + E(q−1) − 2E(q), in eV, by q": {"+2": {"HSE06": -0.56, "HISS": -0.54, "TASK": -0.52}, "+1": {"HSE06": 1.43, "HISS": 1.49, "TASK": 1.6}, "0": {"HSE06": -0.17, "HISS": -0.08, "TASK": -0.24, "r²SCAN": -0.1}, "−1": {"HSE06": 0.63, "HISS": 0.46, "TASK": 0.83, "r²SCAN": 0.54}, "−2": {"HSE06": -0.2, "HISS": -0.19, "TASK": -0.3, "r²SCAN": -0.14}}, "charge_states": [{"charge": "+3", "formation_energy_eV": {"HSE06": 3.21, "HISS": 3.09, "r²SCAN": 3.86}, "in_HSE06": {"net_spin_moment_mu_B": 0, "atoms": [{"atom": "Al109", "bonds_angstrom": {"As101": 2.399, "As97": 2.405, "As113": 2.412}, "bond_angles_degrees": [117.9, 118.7, 121.4], "iao_charge": 0.45, "iao_charge_in_the_clean_stack": 0.33}, {"atom": "Al126", "bonds_angstrom": {"As134": 2.398, "As129": 2.404, "As114": 2.411}, "bond_angles_degrees": [118.0, 118.4, 121.5], "iao_charge": 0.45, "iao_charge_in_the_clean_stack": 0.34}, {"atom": "In108", "bonds_angstrom": {"As99": 2.559, "As102": 2.563, "As116": 2.57}, "bond_angles_degrees": [115.6, 119.3, 119.8], "iao_charge": 0.38, "iao_charge_in_the_clean_stack": 0.25}, {"atom": "In123", "bonds_angstrom": {"As131": 2.565, "As133": 2.567, "As115": 2.573}, "bond_angles_degrees": [115.3, 119.1, 120.8], "iao_charge": 0.39, "iao_charge_in_the_clean_stack": 0.25}], "distances_across_the_defect_angstrom": {"In108–In123": 5.0, "Al126–In108": 5.12, "Al109–In108": 5.12, "Al126–In123": 5.13, "Al109–In123": 5.15, "Al109–Al126": 5.29}, "largest_move_of_a_host_atom_angstrom": {"within 5 Å": 0.67, "beyond": 0.13}, "localised_orbitals": [{"eV": 0.49, "spin": "both", "filling": 0.0, "share_on_the_near_atoms": 0.7, "largest_shares": {"In123": 0.18, "In108": 0.14, "Al126": 0.11, "Al109": 0.08}}, {"eV": 1.13, "spin": "both", "filling": 0.0, "share_on_the_near_atoms": 0.45, "largest_shares": {"In108": 0.14, "Al109": 0.09, "As102": 0.04, "As116": 0.04}}, {"eV": 1.43, "spin": "both", "filling": 0.0, "share_on_the_near_atoms": 0.39, "largest_shares": {"In108": 0.1, "In123": 0.05, "Al126": 0.04, "Al109": 0.04}}], "included_correction_for_periodic_images_eV": 0.35, "near_atoms_angstrom": {"Al109": [-1.69, -1.85, -1.87], "Al126": [-1.69, 1.89, 1.87], "In108": [1.92, 1.77, -1.76], "In123": [1.92, -1.74, 1.79], "As113": [-2.73, -2.93, 0.03], "As97": [-2.72, 0.03, -2.95], "As129": [-2.73, 0.01, 2.96], "As114": [-2.73, 2.98, -0.01], "As102": [-0.05, 2.92, -2.93], "As133": [-0.05, -2.92, 2.94], "As101": [0.04, -3.04, -3.03], "As134": [0.05, 3.05, 3.04], "As115": [3.22, -2.98, -0.05], "As99": [3.22, -0.06, -2.99], "As131": [3.23, 0.11, 3.0], "As116": [3.23, 3.03, 0.06], "Ga94": [-1.34, 1.44, -4.5]}}, "change of HSE06's formation energy in a cell of twice the area, eV": -0.01}, {"charge": "+2", "formation_energy_eV": {"HSE06": 3.18, "HISS": 3.22}, "in_HSE06": {"net_spin_moment_mu_B": 1, "atoms": [{"atom": "Al109", "bonds_angstrom": {"As101": 2.403, "As97": 2.409, "As113": 2.414}, "bond_angles_degrees": [117.4, 118.3, 120.2], "iao_charge": 0.44, "iao_charge_in_the_clean_stack": 0.33}, {"atom": "Al126", "bonds_angstrom": {"As134": 2.403, "As129": 2.411, "As114": 2.415}, "bond_angles_degrees": [117.3, 117.7, 119.9], "iao_charge": 0.42, "iao_charge_in_the_clean_stack": 0.34}, {"atom": "In108", "bonds_angstrom": {"As99": 2.608, "As116": 2.613, "As102": 2.639}, "bond_angles_degrees": [108.8, 110.0, 110.0], "iao_charge": 0.21, "iao_charge_in_the_clean_stack": 0.25}, {"atom": "In123", "bonds_angstrom": {"As131": 2.608, "As115": 2.614, "As133": 2.641}, "bond_angles_degrees": [109.2, 109.8, 111.4], "iao_charge": 0.22, "iao_charge_in_the_clean_stack": 0.25}], "distances_across_the_defect_angstrom": {"In108–In123": 3.95, "Al126–In108": 4.6, "Al126–In123": 4.63, "Al109–In108": 4.65, "Al109–In123": 4.67, "Al109–Al126": 5.15}, "largest_move_of_a_host_atom_angstrom": {"within 5 Å": 0.58, "beyond": 0.12}, "hirshfeld_spins": {"In123": 0.24, "In108": 0.24, "Al126": 0.05, "As131": 0.04}, "hyperfine_couplings_MHz": [{"atom": "In123", "isotope": "In-115", "isotropic": 434.1, "principal_values": [363.8, 366.1, 572.6]}, {"atom": "In108", "isotope": "In-115", "isotropic": 388.5, "principal_values": [318.8, 321.1, 525.6]}, {"atom": "As131", "isotope": "As-75", "isotropic": 9.3, "principal_values": [-5.9, -4.2, 37.9]}, {"atom": "As99", "isotope": "As-75", "isotropic": 6.4, "principal_values": [-7.3, -5.7, 32.1]}], "localised_orbitals": [{"eV": -0.71, "spin": "up", "filling": 1.0, "share_on_the_near_atoms": 0.47, "largest_shares": {"In123": 0.13, "In108": 0.13, "As131": 0.03, "As99": 0.03}}, {"eV": 0.1, "spin": "down", "filling": 0.0, "share_on_the_near_atoms": 0.75, "largest_shares": {"In123": 0.21, "In108": 0.2, "Al126": 0.06, "Al109": 0.04}}, {"eV": 0.97, "spin": "up", "filling": 0.0, "share_on_the_near_atoms": 0.61, "largest_shares": {"In108": 0.19, "In123": 0.12, "Al109": 0.05, "As102": 0.05}}, {"eV": 1.17, "spin": "down", "filling": 0.0, "share_on_the_near_atoms": 0.49, "largest_shares": {"In108": 0.13, "Al109": 0.13, "In123": 0.04, "In105": 0.04}}], "included_correction_for_periodic_images_eV": 0.16, "near_atoms_angstrom": {"In108": [1.68, 1.41, -1.38], "In123": [1.69, -1.38, 1.42], "Al126": [-1.62, 1.84, 1.8], "Al109": [-1.64, -1.82, -1.82], "As97": [-2.72, 0.02, -2.93], "As133": [0.0, -2.83, 2.84], "As129": [-2.73, 0.03, 2.94], "As102": [0.0, 2.84, -2.83], "As113": [-2.74, -2.94, 0.02], "As114": [-2.74, 2.98, -0.01], "As101": [0.04, -3.05, -3.01], "As134": [0.05, 3.06, 3.02], "As99": [3.19, -0.04, -2.93], "As115": [3.2, -2.94, -0.04], "As131": [3.2, 0.09, 2.95], "As116": [3.2, 2.99, 0.04], "Ga94": [-1.32, 1.45, -4.44]}}, "change of HSE06's formation energy in a cell of twice the area, eV": 0.01}, {"charge": "+1", "formation_energy_eV": {"HSE06": 2.58, "HISS": 2.81, "r²SCAN": 2.77}, "in_HSE06": {"net_spin_moment_mu_B": 0, "atoms": [{"atom": "Al109", "bonds_angstrom": {"As101": 2.405, "As97": 2.411, "As113": 2.413}, "bond_angles_degrees": [117.4, 118.5, 119.6], "iao_charge": 0.43, "iao_charge_in_the_clean_stack": 0.33}, {"atom": "Al126", "bonds_angstrom": {"As134": 2.405, "As129": 2.414, "As114": 2.416}, "bond_angles_degrees": [117.3, 117.5, 118.9], "iao_charge": 0.41, "iao_charge_in_the_clean_stack": 0.34}, {"atom": "In108", "bonds_angstrom": {"As116": 2.679, "As99": 2.68, "As102": 2.737, "In123": 3.074}, "bond_angles_degrees": [99.1, 99.1, 99.7, 100.3, 101.3, 148.7], "iao_charge": 0.11, "iao_charge_in_the_clean_stack": 0.25}, {"atom": "In123", "bonds_angstrom": {"As131": 2.671, "As115": 2.683, "As133": 2.736, "In108": 3.074}, "bond_angles_degrees": [99.2, 99.8, 100.2, 100.8, 100.9, 147.9], "iao_charge": 0.12, "iao_charge_in_the_clean_stack": 0.25}], "distances_across_the_defect_angstrom": {"In108–In123": 3.07, "Al126–In108": 4.25, "Al126–In123": 4.29, "Al109–In108": 4.34, "Al109–In123": 4.34, "Al109–Al126": 5.11}, "new_bonds_angstrom": {"In108–In123": 3.07}, "largest_move_of_a_host_atom_angstrom": {"within 5 Å": 0.56, "beyond": 0.2}, "localised_orbitals": [{"eV": 1.2, "spin": "both", "filling": 0.0, "share_on_the_near_atoms": 0.51, "largest_shares": {"Al109": 0.16, "In108": 0.09, "In123": 0.06, "In105": 0.04}}, {"eV": 1.41, "spin": "both", "filling": 0.0, "share_on_the_near_atoms": 0.5, "largest_shares": {"Al109": 0.12, "In108": 0.09, "In123": 0.08, "Al126": 0.04}}, {"eV": 1.55, "spin": "both", "filling": 0.0, "share_on_the_near_atoms": 0.41, "largest_shares": {"Al126": 0.15, "In123": 0.05, "In108": 0.05, "As115": 0.03}}], "included_correction_for_periodic_images_eV": 0.05, "near_atoms_angstrom": {"In108": [1.49, 1.1, -1.07], "In123": [1.5, -1.07, 1.11], "Al126": [-1.59, 1.83, 1.78], "Al109": [-1.63, -1.82, -1.8], "As133": [0.06, -2.73, 2.73], "As102": [0.06, 2.74, -2.73], "As97": [-2.72, 0.01, -2.92], "As129": [-2.72, 0.04, 2.93], "As113": [-2.75, -2.95, 0.01], "As114": [-2.74, 2.99, -0.01], "As99": [3.15, 0.0, -2.85], "As115": [3.16, -2.88, 0.01], "As131": [3.16, 0.04, 2.88], "As101": [0.06, -3.05, -3.0], "As116": [3.15, 2.92, 0.0], "As134": [0.06, 3.06, 3.01], "Ga94": [-1.3, 1.46, -4.38]}}, "change of HSE06's formation energy in a cell of twice the area, eV": 0.03}, {"charge": "0", "formation_energy_eV": {"HSE06": 3.41, "HISS": 3.88, "r²SCAN": 3.35}, "in_HSE06": {"net_spin_moment_mu_B": 1, "atoms": [{"atom": "Al109", "bonds_angstrom": {"As113": 2.46, "As101": 2.462, "As97": 2.517}, "bond_angles_degrees": [106.6, 109.0, 111.0], "iao_charge": 0.21, "iao_charge_in_the_clean_stack": 0.33}, {"atom": "Al126", "bonds_angstrom": {"As134": 2.407, "As114": 2.413, "As129": 2.418}, "bond_angles_degrees": [117.3, 117.4, 119.1], "iao_charge": 0.42, "iao_charge_in_the_clean_stack": 0.34}, {"atom": "In108", "bonds_angstrom": {"As116": 2.658, "As99": 2.679, "As102": 2.715, "In123": 3.04}, "bond_angles_degrees": [98.5, 101.2, 101.2, 101.9, 106.7, 141.1], "iao_charge": 0.12, "iao_charge_in_the_clean_stack": 0.25}, {"atom": "In123", "bonds_angstrom": {"As115": 2.712, "As133": 2.772, "As131": 2.811, "In108": 3.04}, "bond_angles_degrees": [91.3, 93.1, 95.4, 97.5, 102.6, 158.0], "iao_charge": 0.09, "iao_charge_in_the_clean_stack": 0.25}], "distances_across_the_defect_angstrom": {"In108–In123": 3.04, "Al109–In123": 3.41, "Al109–In108": 3.96, "Al126–In123": 4.19, "Al126–In108": 4.31, "Al109–Al126": 4.69}, "new_bonds_angstrom": {"In108–In123": 3.04}, "largest_move_of_a_host_atom_angstrom": {"within 5 Å": 0.8, "beyond": 0.21}, "hirshfeld_spins": {"Al109": 0.29, "In108": 0.13, "In123": 0.08, "As116": 0.05}, "hyperfine_couplings_MHz": [{"atom": "In108", "isotope": "In-115", "isotropic": 1706.2, "principal_values": [1671.3, 1682.7, 1764.6]}, {"atom": "Al109", "isotope": "Al-27", "isotropic": 461.3, "principal_values": [435.7, 436.7, 511.5]}, {"atom": "In123", "isotope": "In-115", "isotropic": -423.0, "principal_values": [-451.7, -441.4, -376.0]}, {"atom": "As116", "isotope": "As-75", "isotropic": 155.5, "principal_values": [142.2, 145.3, 178.9]}], "localised_orbitals": [{"eV": 0.45, "spin": "up", "filling": 1.0, "share_on_the_near_atoms": 0.66, "largest_shares": {"Al109": 0.23, "In108": 0.12, "In123": 0.07, "As116": 0.05}}, {"eV": 1.17, "spin": "down", "filling": 0.0, "share_on_the_near_atoms": 0.58, "largest_shares": {"Al109": 0.16, "In108": 0.13, "In123": 0.08, "As116": 0.04}}, {"eV": 1.48, "spin": "up", "filling": 0.0, "share_on_the_near_atoms": 0.49, "largest_shares": {"Al126": 0.1, "In123": 0.09, "In108": 0.08, "Al109": 0.05}}, {"eV": 1.56, "spin": "down", "filling": 0.0, "share_on_the_near_atoms": 0.42, "largest_shares": {"Al126": 0.12, "In123": 0.05, "Al109": 0.05, "In108": 0.05}}], "included_correction_for_periodic_images_eV": 0.0, "near_atoms_angstrom": {"In123": [1.26, -1.09, 0.87], "In108": [1.54, 1.2, -1.1], "Al109": [-1.23, -1.61, -1.4], "Al126": [-1.6, 1.84, 1.77], "As97": [-2.61, -0.05, -2.82], "As133": [0.03, -2.74, 2.73], "As102": [0.06, 2.78, -2.74], "As129": [-2.74, 0.04, 2.92], "As113": [-2.73, -2.96, 0.01], "As114": [-2.75, 3.0, -0.01], "As131": [3.05, -0.03, 2.76], "As115": [3.12, -2.86, 0.0], "As101": [0.04, -3.03, -2.95], "As99": [3.17, 0.01, -2.87], "As134": [0.06, 3.06, 3.01], "As116": [3.2, 2.97, 0.0], "Ga94": [-1.32, 1.44, -4.33]}}, "change of HSE06's formation energy in a cell of twice the area, eV": 0.12, "higher_forms_without_the_electronic_search": {"r²SCAN": [{"eV_higher": 0.17, "net_spin_moment_mu_B": 1, "new_bonds_angstrom": {"In108–In123": 3.04}}]}}, {"charge": "−1", "formation_energy_eV": {"HSE06": 4.07, "HISS": 4.88, "r²SCAN": 3.83}, "in_HSE06": {"net_spin_moment_mu_B": 0, "atoms": [{"atom": "Al109", "bonds_angstrom": {"As101": 2.46, "As113": 2.468, "As97": 2.588, "In123": 2.936}, "bond_angles_degrees": [97.7, 101.0, 103.3, 105.0, 111.4, 137.5], "iao_charge": 0.2, "iao_charge_in_the_clean_stack": 0.33}, {"atom": "Al126", "bonds_angstrom": {"As134": 2.45, "As114": 2.479, "As129": 2.579, "In108": 3.045}, "bond_angles_degrees": [97.8, 100.3, 103.1, 104.7, 111.8, 138.4], "iao_charge": 0.24, "iao_charge_in_the_clean_stack": 0.34}, {"atom": "In108", "bonds_angstrom": {"As116": 2.673, "As102": 2.698, "As99": 2.939, "Al126": 3.045}, "bond_angles_degrees": [87.6, 92.0, 100.8, 104.6, 107.9, 156.4], "iao_charge": 0.1, "iao_charge_in_the_clean_stack": 0.25}, {"atom": "In123", "bonds_angstrom": {"As133": 2.693, "As115": 2.701, "Al109": 2.936}, "bond_angles_degrees": [103.0, 103.8, 109.2], "iao_charge": 0.12, "iao_charge_in_the_clean_stack": 0.25}, {"atom": "As131", "bonds_angstrom": {"Al128": 2.483, "Al143": 2.52, "In140": 2.613}, "bond_angles_degrees": [101.7, 102.9, 104.7], "iao_charge": -0.32, "iao_charge_in_the_clean_stack": -0.29}], "distances_across_the_defect_angstrom": {"Al109–In123": 2.94, "Al126–In108": 3.04, "In108–In123": 3.35, "Al126–In123": 3.81, "Al109–In108": 3.89, "Al109–Al126": 4.26}, "new_bonds_angstrom": {"In108–Al126": 3.04, "Al109–In123": 2.94}, "broken_bonds_angstrom": {"In123–As131": 3.03}, "largest_move_of_a_host_atom_angstrom": {"within 5 Å": 0.95, "beyond": 0.22}, "localised_orbitals": [{"eV": 0.17, "spin": "both", "filling": 1.0, "share_on_the_near_atoms": 0.65, "largest_shares": {"Al109": 0.1, "In108": 0.09, "In123": 0.08, "Al126": 0.07}}, {"eV": 1.82, "spin": "both", "filling": 0.0, "share_on_the_near_atoms": 0.42, "largest_shares": {"In123": 0.11, "Al109": 0.08, "In108": 0.05, "As131": 0.03}}], "included_correction_for_periodic_images_eV": 0.01, "near_atoms_angstrom": {"In123": [0.99, -1.46, 0.77], "In108": [1.12, 1.49, -0.8], "Al109": [-1.09, -1.68, -1.29], "Al126": [-1.07, 1.7, 1.31], "As97": [-2.53, -0.08, -2.73], "As129": [-2.52, 0.12, 2.74], "As131": [2.96, -0.12, 2.64], "As99": [2.96, 0.13, -2.64], "As114": [-2.69, 3.02, -0.02], "As102": [0.01, 2.91, -2.81], "As133": [0.0, -2.89, 2.83], "As113": [-2.72, -3.0, 0.02], "As101": [0.05, -3.07, -2.96], "As115": [3.14, -2.9, 0.01], "As134": [0.07, 3.08, 2.98], "As116": [3.19, 2.97, 0.01], "Ga94": [-1.33, 1.44, -4.3], "In140": [1.66, 1.45, 4.29], "Al128": [4.47, 1.45, 1.47], "Al143": [4.45, -1.39, 4.22]}}, "change of HSE06's formation energy in a cell of twice the area, eV": 0.0, "higher_forms_without_the_electronic_search": {"r²SCAN": [{"eV_higher": 0.21, "net_spin_moment_mu_B": 0, "new_bonds_angstrom": {"In108–Al109": 2.83, "In108–In123": 3.16}, "broken_bonds_angstrom": {"In108–As116": 3.35}}, {"eV_higher": 0.3, "net_spin_moment_mu_B": 0, "new_bonds_angstrom": {"In108–In123": 3.01}}]}}, {"charge": "−2", "formation_energy_eV": {"HSE06": 5.36, "HISS": 6.34, "r²SCAN": 4.84}, "in_HSE06": {"net_spin_moment_mu_B": 1, "atoms": [{"atom": "Al109", "bonds_angstrom": {"As113": 2.462, "As101": 2.473, "As97": 2.551, "In123": 2.739}, "bond_angles_degrees": [99.9, 105.7, 107.9, 108.9, 111.9, 122.6], "iao_charge": 0.16, "iao_charge_in_the_clean_stack": 0.33}, {"atom": "Al126", "bonds_angstrom": {"As134": 2.461, "As129": 2.495, "As114": 2.528, "In123": 3.01}, "bond_angles_degrees": [94.9, 106.2, 107.4, 110.2, 113.1, 124.0], "iao_charge": 0.23, "iao_charge_in_the_clean_stack": 0.34}, {"atom": "In108", "bonds_angstrom": {"As116": 2.629, "As99": 2.705, "As102": 2.716, "In123": 2.924}, "bond_angles_degrees": [101.0, 102.3, 104.2, 105.2, 117.4, 123.4], "iao_charge": 0.12, "iao_charge_in_the_clean_stack": 0.25}, {"atom": "In123", "bonds_angstrom": {"Al109": 2.739, "As133": 2.866, "In108": 2.924, "Al126": 3.01}, "bond_angles_degrees": [80.6, 93.1, 97.1, 100.0, 102.5, 164.1], "iao_charge": -0.03, "iao_charge_in_the_clean_stack": 0.25}, {"atom": "As115", "bonds_angstrom": {"Al111": 2.46, "Al127": 2.501, "In107": 2.606}, "bond_angles_degrees": [100.7, 105.1, 105.7], "iao_charge": -0.32, "iao_charge_in_the_clean_stack": -0.29}, {"atom": "As131", "bonds_angstrom": {"Al128": 2.463, "Al143": 2.471, "In140": 2.596}, "bond_angles_degrees": [101.9, 102.5, 104.9], "iao_charge": -0.35, "iao_charge_in_the_clean_stack": -0.29}], "distances_across_the_defect_angstrom": {"Al109–In123": 2.74, "In108–In123": 2.92, "Al126–In123": 3.01, "Al126–In108": 3.84, "Al109–In108": 4.11, "Al109–Al126": 4.31}, "new_bonds_angstrom": {"In108–In123": 2.92, "Al109–In123": 2.74, "In123–Al126": 3.01}, "broken_bonds_angstrom": {"As115–In123": 3.19, "In123–As131": 3.35}, "largest_move_of_a_host_atom_angstrom": {"within 5 Å": 1.58, "beyond": 0.28}, "hirshfeld_spins": {"Al126": 0.2, "In123": 0.16, "In108": 0.13, "As129": 0.05}, "hyperfine_couplings_MHz": [{"atom": "In108", "isotope": "In-115", "isotropic": 1604.5, "principal_values": [1562.1, 1574.3, 1677.2]}, {"atom": "Al126", "isotope": "Al-27", "isotropic": 283.0, "principal_values": [261.4, 262.7, 324.8]}, {"atom": "In123", "isotope": "In-115", "isotropic": -209.4, "principal_values": [-283.9, -268.4, -76.0]}, {"atom": "As129", "isotope": "As-75", "isotropic": 151.0, "principal_values": [136.4, 139.4, 177.2]}], "localised_orbitals": [{"eV": 0.47, "spin": "up", "filling": 1.0, "share_on_the_near_atoms": 0.67, "largest_shares": {"Al109": 0.14, "In123": 0.13, "As131": 0.07, "In108": 0.06}}, {"eV": 0.58, "spin": "down", "filling": 1.0, "share_on_the_near_atoms": 0.68, "largest_shares": {"Al109": 0.15, "In123": 0.14, "In108": 0.09, "As131": 0.07}}, {"eV": 0.77, "spin": "up", "filling": 1.0, "share_on_the_near_atoms": 0.68, "largest_shares": {"In108": 0.14, "Al126": 0.13, "In123": 0.12, "As99": 0.06}}, {"eV": 1.44, "spin": "down", "filling": 0.0, "share_on_the_near_atoms": 0.58, "largest_shares": {"Al126": 0.14, "In123": 0.12, "In108": 0.1, "As99": 0.04}}], "included_correction_for_periodic_images_eV": 0.09, "near_atoms_angstrom": {"In123": [0.49, -0.82, 0.59], "In108": [1.58, 1.31, -1.08], "Al126": [-1.19, 1.48, 1.56], "Al109": [-1.23, -1.68, -1.36], "As97": [-2.6, -0.08, -2.79], "As133": [0.02, -2.7, 2.7], "As114": [-2.63, 2.92, 0.06], "As102": [0.07, 2.82, -2.76], "As129": [-2.73, 0.07, 2.93], "As131": [3.0, -0.11, 2.7], "As115": [3.0, -2.72, 0.12], "As113": [-2.79, -3.01, 0.0], "As99": [3.18, 0.02, -2.84], "As134": [0.05, 3.04, 3.01], "As101": [0.03, -3.09, -2.96], "As116": [3.25, 3.0, 0.05], "Ga94": [-1.31, 1.42, -4.29], "In140": [1.69, 1.45, 4.31], "In107": [1.69, -4.4, -1.38], "Al111": [4.5, -1.52, -1.42], "Al128": [4.5, 1.45, 1.53], "Al143": [4.46, -1.35, 4.26], "Al127": [4.47, -4.29, 1.4]}}, "change of HSE06's formation energy in a cell of twice the area, eV": 0.12, "higher_forms_without_the_electronic_search": {"r²SCAN": [{"eV_higher": 0.09, "net_spin_moment_mu_B": 1, "new_bonds_angstrom": {"In108–In123": 2.95, "Al109–In123": 3.01, "In123–Al126": 2.74}, "broken_bonds_angstrom": {"As115–In123": 3.5, "In123–As131": 3.05}}, {"eV_higher": 0.41, "net_spin_moment_mu_B": 1, "new_bonds_angstrom": {"In108–In123": 3.01}}]}}, {"charge": "−3", "formation_energy_eV": {"HSE06": 6.45, "HISS": 7.61, "r²SCAN": 5.71}, "in_HSE06": {"net_spin_moment_mu_B": 0, "atoms": [{"atom": "Al109", "bonds_angstrom": {"As113": 2.475, "As101": 2.479, "As97": 2.544, "In123": 2.673}, "bond_angles_degrees": [98.9, 107.1, 108.3, 111.1, 115.2, 115.9], "iao_charge": 0.16, "iao_charge_in_the_clean_stack": 0.33}, {"atom": "Al126", "bonds_angstrom": {"As134": 2.471, "As129": 2.481, "As114": 2.542, "In123": 2.673}, "bond_angles_degrees": [99.2, 104.7, 109.1, 112.8, 114.9, 116.2], "iao_charge": 0.17, "iao_charge_in_the_clean_stack": 0.34}, {"atom": "In108", "bonds_angstrom": {"As116": 2.654, "As99": 2.673, "As102": 2.754, "In123": 2.807}, "bond_angles_degrees": [101.3, 102.6, 103.1, 114.3, 116.6, 116.8], "iao_charge": 0.09, "iao_charge_in_the_clean_stack": 0.25}, {"atom": "In123", "bonds_angstrom": {"Al109": 2.673, "Al126": 2.673, "In108": 2.807, "As133": 3.008}, "bond_angles_degrees": [95.3, 96.0, 99.9, 101.8, 109.8, 151.0], "iao_charge": -0.11, "iao_charge_in_the_clean_stack": 0.25}, {"atom": "As115", "bonds_angstrom": {"Al111": 2.451, "Al127": 2.46, "In107": 2.597}, "bond_angles_degrees": [100.0, 104.1, 105.9], "iao_charge": -0.35, "iao_charge_in_the_clean_stack": -0.29}, {"atom": "As131", "bonds_angstrom": {"Al143": 2.464, "Al128": 2.465, "In140": 2.597}, "bond_angles_degrees": [102.0, 102.3, 104.9], "iao_charge": -0.34, "iao_charge_in_the_clean_stack": -0.29}], "distances_across_the_defect_angstrom": {"Al109–In123": 2.67, "Al126–In123": 2.67, "In108–In123": 2.81, "Al109–In108": 4.05, "Al126–In108": 4.07, "Al109–Al126": 4.37}, "new_bonds_angstrom": {"In108–In123": 2.81, "Al109–In123": 2.67, "In123–Al126": 2.67}, "broken_bonds_angstrom": {"As115–In123": 3.69, "In123–As131": 3.55}, "largest_move_of_a_host_atom_angstrom": {"within 5 Å": 1.97, "beyond": 0.33}, "localised_orbitals": [{"eV": 0.7, "spin": "both", "filling": 1.0, "share_on_the_near_atoms": 0.68, "largest_shares": {"In123": 0.16, "Al109": 0.15, "Al126": 0.07, "As131": 0.06}}, {"eV": 0.88, "spin": "both", "filling": 1.0, "share_on_the_near_atoms": 0.69, "largest_shares": {"In108": 0.17, "In123": 0.15, "Al126": 0.08, "As99": 0.05}}], "included_correction_for_periodic_images_eV": 0.22, "near_atoms_angstrom": {"In123": [0.17, -0.49, 0.56], "In108": [1.65, 1.19, -1.14], "Al109": [-1.23, -1.65, -1.4], "Al126": [-1.27, 1.46, 1.68], "As133": [0.03, -2.64, 2.65], "As97": [-2.61, -0.07, -2.83], "As114": [-2.63, 2.91, 0.09], "As102": [0.11, 2.8, -2.76], "As131": [2.99, -0.12, 2.69], "As113": [-2.78, -3.0, -0.01], "As115": [3.07, -2.73, 0.16], "As129": [-2.83, 0.08, 3.03], "As101": [0.06, -3.09, -2.95], "As134": [0.02, 3.06, 3.05], "As99": [3.27, -0.02, -2.9], "As116": [3.23, 2.97, 0.01], "Ga94": [-1.29, 1.44, -4.29], "In140": [1.68, 1.45, 4.29], "In107": [1.72, -4.38, -1.34], "Al128": [4.49, 1.45, 1.53], "Al111": [4.54, -1.57, -1.42], "Al143": [4.44, -1.35, 4.25], "Al127": [4.5, -4.33, 1.37]}}, "change of HSE06's formation energy in a cell of twice the area, eV": 0.18, "higher_forms_without_the_electronic_search": {"r²SCAN": [{"eV_higher": 0.69, "net_spin_moment_mu_B": 0, "new_bonds_angstrom": {"In108–In123": 3.08, "In123–Al126": 2.94}}]}}], "charges_tried_and_not_held": {"r²SCAN": {"+2": "a hole lay in the stack's own filled states, wholly or in part", "−4": "an electron lay in the stack's own empty states, wholly or in part"}}, "agreement_of_the_functionals": {"formation_energies_of_one_sign": "7 of 7"}, "run_times": ["r²SCAN relaxation in our DFT code (192 atoms): 98 s on 16 vCPUs (AMD EPYC).", "search of the defect's forms with the learned potential PET-MAD, 2 runs (191 atoms): 143 to 208 s each on 16 vCPUs (AMD EPYC, Intel Xeon).", "r²SCAN single point with a search for lower states in our DFT code (192 atoms): 137 s on 32 vCPUs (AMD EPYC).", "r²SCAN rough single points on the proposed forms in our DFT code, 6 runs (191 atoms): 141 to 398 s each on 16 vCPUs (AMD EPYC 9755, Intel Xeon, Intel Xeon Platinum 8488C).", "r²SCAN relaxation in our DFT code, 60 runs (191 to 192 atoms): 13 to 55 s each on one H100.", "relaxations with a learned potential, and not DFT, 12 runs (191 atoms): 4 to 13 s each on one shared H100.", "r²SCAN single point with a search for lower states in our DFT code, 6 runs (191 atoms): 16 to 22 s each on one H100.", "HSE06 relaxation in our DFT code (192 atoms): 211 s on 32 vCPUs (AMD EPYC).", "HSE06 single point with a search for lower states in our DFT code (192 atoms): 59 s on one H200.", "HSE06 relaxation in our DFT code, 15 runs (191 to 384 atoms): 19 to 226 s each on one H100.", "HSE06 single point with a search for lower states in our DFT code, 16 runs (191 atoms): 60 to 81 s each on one H100.", "HISS single point with a search for lower states in our DFT code, 8 runs (191 to 192 atoms): 77 to 95 s each on one H100.", "TASK single point with a search for lower states in our DFT code, 7 runs (191 atoms): 17 to 25 s each on one H100.", "TASK single point with a search for lower states in our DFT code (192 atoms): 144 s on 32 vCPUs (AMD EPYC)."]}